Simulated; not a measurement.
{"formula": "MnO", "space_group": "Fm-3m", "property": "sound speeds, the Debye temperature, and rough estimates of the thermal conductivity", "method": {"name": "Christoffel's equation for sound, starting from the crystal as relaxed in PBE+D3", "program": "dft", "in_general": "The elastic constants, from strained cells in the ground state's own method, give the speeds and the Debye temperature. Cahill's model gives the conductivity of a glass, and Slack's formula a rough one for the crystal, with no scattering calculated and the anharmonicity guessed from Poisson's ratio. In our test on 51 measured crystals, with r²SCAN's elastic constants, Slack's was typically off by a factor of 2.6, either way. The ground state's own program gives the stresses. Our own scripts fit the elastic constants to them, and apply the published formulas."}, "caution": "Some of these results are doubtful; see the notes after them.", "values": {"longitudinal_sound_speed_of_a_polycrystal_in_km/s": null, "shear_sound_speed_of_a_polycrystal_in_km/s": null, "Debye_mean_of_the_sound_speeds_in_km/s": null, "highest_sound_speed_in_any_direction_in_km/s": null, "lowest_sound_speed_in_any_direction_in_km/s": null, "acoustic_impedance_of_a_polycrystal_in_MRayl": null, "Debye_temperature_from_the_elastic_constants_in_K": null, "least_lattice_thermal_conductivity_at_300_K_by_Cahill's_model_in_W/(m_K)": null, "lattice_thermal_conductivity_at_300_K_by_Slack's_formula_in_W/(m_K)": null}, "structure": {"cell": {"a": 4.456}, "sites": [["Mn", "4a", 0, 0, 0], ["O", "4b", 0.5, 0.5, 0.5]], "relaxed_in": "PBE+D3", "starting_structure": "a measured one from the Crystallography Open Database"}, "notes_on_the_results": {"notes": ["Sound, from the elastic constants by the DFT code's PBE+D3: not settled. The energy jumps in a strained cell, as it does where the electrons end in another state, so the stresses give no reliable elastic constants."], "on_the_method": {"caveats": ["D3's coefficients change steeply with this crystal's size, which may have given it a false cell, energy, modulus or magnetic order."]}}, "run_times": {"this_calculation": ["PBE+D3 relaxation in a fixed cell for the elastic constants, 6 runs (4 atoms, 1,323 k-points, spin-polarised, 1 step): 4 to 29 s each on 16 vCPUs, summing to 67 s.", "PBE+D3 relaxation in a fixed cell for the elastic constants (4 atoms, 1,323 k-points, spin-polarised, 1 step): 3 s on 4 vCPUs (Intel Xeon).", "Together these used 18 vCPU-minutes."]}}